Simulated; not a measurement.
{"formula": "Al8Ta6O27F", "space_group": "P1", "property": "orbital make-up of the electronic states", "method": {"name": "r²SCAN, with Löwdin's projections of the states", "program": "our DFT code", "known_error": "In our tests on 61 crystals, our DFT code and VASP agreed within 0.05 eV on a centre and 1 point on a share nine times in ten, but another choice of orbitals often changes a share by 10 to 60% of itself, and typically moves a centre by 0.1 eV, or by 0.3 for an early metal's d and 0.7 for a metal's p."}, "notes": ["Our DFT code projects the states on free atoms' orbitals, made orthogonal by Löwdin's method, and our own script averages over energy, so counts and shares are approximate.", "A shell's centre is the mean energy of the middle 80% of its filled states, over all its element's atoms, and its marks are the means around their 10% and 90% points. Its count includes its share of the bonds, so a formally empty shell has one too.", "What a shell has below the lowest energy that is counted, as in the 2s bands of N, O and F, is left out, so its count can be short.", "Energies are from the valence-band top, and states are counted down to −12 eV. A shell may have gaps between its marks, so its centre is a mean and needn't be a level. Weight in a distant band can pull a mark far out, and the centre too.", "The shares of the highest filled and the lowest empty state are means over any states that are degenerate with them. Those within 0.3 eV can differ, since a flatter band nearby can outweigh that state.", "The rest of the states lies in shells that aren't named, such as most elements' outer s, or in no orbital, as between the atoms. Most metals' empty p shells aren't projected on, so their neighbours' counts and shares take in part of that weight.", "These states are calculated without spin–orbit coupling, which would split Ta 5d.", "The remaining notes are on the crystal's structure and ground state.", "Where the moments lie on non-metals, the gap in r²SCAN can be far narrower than a hybrid functional's.", "r²SCAN can choose the wrong magnetic order, or give one to a crystal that really has none."], "caution": "The crystal's structure or ground state is in some doubt; see the notes after the results.", "structure": {"cell": {"a": 7.374, "b": 8.656, "c": 8.656, "alpha": 95.08, "beta": 115.21, "gamma": 115.21}, "sites": [["Al", "1a", 0, 0, 0], ["Al", "1a", 0.0468, 0.7689, 0.2303], ["Al", "1a", 0.182, 0.3651, 0.6435], ["Al", "1a", 0.4084, 0.7098, 0.2899], ["Al", "1a", 0.5037, 0.504, 0.5036], ["Al", "1a", 0.5516, 0.2736, 0.7345], ["Al", "1a", 0.677, 0.8607, 0.138], ["Al", "1a", 0.9079, 0.2102, 0.7894], ["Ta", "1a", 0.0678, 0.6542, 0.8416], ["Ta", "1a", 0.4056, 0.8163, 0.6786], ["Ta", "1a", 0.4929, 0.403, 0.0921], ["Ta", "1a", 0.5691, 0.153, 0.3421], ["Ta", "1a", 0.9071, 0.3163, 0.1797], ["Ta", "1a", 0.9938, 0.9048, 0.591], ["O", "1a", 0.0013, 0.1265, 0.6427], ["O", "1a", 0.046, 0.8789, 0.8419], ["O", "1a", 0.0612, 0.6969, 0.6089], ["O", "1a", 0.0877, 0.4394, 0.7832], ["O", "1a", 0.1432, 0.682, 0.0853], ["O", "1a", 0.1609, 0.227, 0.9936], ["O", "1a", 0.2359, 0.4744, 0.2947], ["O", "1a", 0.2323, 0.0089, 0.213], ["O", "1a", 0.3071, 0.796, 0.4244], ["O", "1a", 0.3428, 0.0308, 0.6919], ["O", "1a", 0.3835, 0.5829, 0.6375], ["O", "1a", 0.4175, 0.805, 0.915], ["O", "1a", 0.4421, 0.3715, 0.849], ["O", "1a", 0.4993, 0.6239, 0.1435], ["O", "1a", 0.5448, 0.3782, 0.3442], ["O", "1a", 0.562, 0.1966, 0.1105], ["O", "1a", 0.5886, 0.9383, 0.2827], ["O", "1a", 0.6415, 0.1837, 0.5856], ["O", "1a", 0.662, 0.7286, 0.4945], ["O", "1a", 0.729, 0.5065, 0.7135], ["O", "1a", 0.7337, 0.9756, 0.7918], ["O", "1a", 0.8092, 0.2973, 0.9259], ["O", "1a", 0.8175, 0.7858, 0.032], ["O", "1a", 0.8418, 0.5275, 0.1931], ["O", "1a", 0.8813, 0.0831, 0.1383], ["O", "1a", 0.9221, 0.3059, 0.4175], ["O", "1a", 0.9448, 0.871, 0.3504], ["F", "1a", 0.3075, 0.2763, 0.5227]], "relaxed_in": "r²SCAN", "starting_structure": "a calculated one from the Alexandria database"}, "values": {"filled_shells": {"Al 3p": {"electrons_per_atom": 0.6, "centre_eV": -4.05, "lower_mark_eV": -5.8, "upper_mark_eV": -1.8}, "Ta 5d": {"electrons_per_atom": 2.3, "centre_eV": -3.79, "lower_mark_eV": -5.8, "upper_mark_eV": -1.4}, "O 2p": {"electrons_per_atom": 5.0, "centre_eV": -2.56, "lower_mark_eV": -5.3, "upper_mark_eV": -0.5}, "F 2p": {"electrons_per_atom": 5.6, "centre_eV": -5.4, "lower_mark_eV": -6.6, "upper_mark_eV": -2.9}}, "shares_within_0.3_eV_of_the_valence_band_top_percent": {"O 2p": 97, "Ta 5d": 2, "the rest": 1}, "shares_within_0.3_eV_of_the_conduction_band_bottom_percent": {"O 2p": 95, "Ta 5d": 1, "the rest": 3}, "shares_of_the_highest_filled_state_percent": {"O 2p": 97, "Ta 5d": 1, "the rest": 1}, "shares_of_the_lowest_empty_state_percent": {"O 2p": 94, "Ta 5d": 2, "the rest": 4}, "other_spins_edge_below_the_valence_band_top_eV": 0.04, "other_spins_edge_above_the_conduction_band_bottom_eV": 4.35, "top_and_bottom_have_opposite_spins": false}, "ground_state": {"method": "r²SCAN", "program": "our DFT code", "energy_above_hull_meV_per_atom": 41, "magnetic_order": "ferromagnetic", "kind_of_order_is_decided_in_this_method": false}, "notes_on_the_results": {"notes": ["The remaining notes are on the crystal's structure and ground state.", "The magnetic order is undecided, since the lowest states are too close to rank with confidence. The spins lie 7.4 Å or more apart and hardly couple, so they would be paramagnetic at all but the lowest temperatures.", "The ground state's band edges weren't searched for again with spin–orbit coupling, so its gap with that may be too wide."]}, "run_times": {"this_property": ["Our DFT code, r²SCAN single point with density of states (42 atoms, 80 k-points, 640-point k-mesh for the density of states, spin-polarised): 13 min on 16 vCPUs (AMD EPYC)."]}}